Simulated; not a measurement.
{"formula": "PbPdPaSe3", "space_group": "P2_1/m", "property": "Bader charges", "method": {"name": "r²SCAN+rVV10, with Bader's analysis of the density", "program": "our DFT code", "known_error": "In our tests on over 100 crystals, our DFT code's and VASP's mean charges of an element differed by 0.01 e in the median, and by about 0.3 e at most, in perchlorates, where our DFT code's match a calculation with all the electrons."}, "notes": ["Sites are numbered by element in the order of the structure's list, and are given only where an element's atoms differ by 0.05 e or more.", "A Bader charge is not an oxidation state: in a salt it's usually smaller, and in an alloy it also counts how the atoms share the space.", "Our own script averages the atoms' charges, and gives any maximum of the density on a bond between two like atoms of a non-metal or metalloid to those atoms.", "The values leave out spin–orbit coupling.", "The remaining notes are on the crystal's structure and ground state.", "Few compounds of Pa have been made, so a missing competing phase is likelier than usual.", "A partly filled 5f shell has several states in r²SCAN, and a calculation can end in one that is up to 0.1 eV per atom above the lowest, with another gap and another ranking of the magnetic orders.", "r²SCAN puts the filled 5f levels of protactinium too high and the empty ones too low, so the real gap may be much wider than r²SCAN's.", "The ground state's band edges weren't searched for again with spin–orbit coupling, so its gap with that may be too wide. The ground state's two gaps alone don't show whether spin–orbit coupling has inverted the bands.", "With spin–orbit coupling a gap in r²SCAN+rVV10 is usually too narrow, unless the bands are inverted, so it needn't be nearer the real one than the gap without.", "r²SCAN+rVV10 can choose the wrong magnetic order, or give one to a crystal that really has none."], "caution": "The crystal's structure or ground state is in some doubt; see the notes after the results.", "structure": {"cell": {"a": 7.755, "b": 4.155, "c": 9.95, "beta": 102.4}, "sites": [["Pb", "2e", 0.1982, 0.25, 0.3346], ["Pd", "2e", 0.0538, 0.25, 0.6066], ["Pa", "2e", 0.6863, 0.25, 0.1596], ["Se", "2e", 0.071, 0.25, 0.8639], ["Se", "2e", 0.5775, 0.25, 0.859], ["Se", "2e", 0.7255, 0.25, 0.4461]], "relaxed_in": "r²SCAN+rVV10", "starting_structure": "a calculated one from the Alexandria database"}, "values": {"mean_charges_e": {"Pb": 0.88, "Pd": -0.19, "Pa": 2.04, "Se": -0.91}, "charges_of_unlike_sites_e": {"Se1": -0.87, "Se2": -1.1, "Se3": -0.77}, "mean_basin_volumes_Å3": {"Pb": 26.2, "Pd": 18.2, "Pa": 20.9, "Se": 30.4}}, "ground_state": {"method": "r²SCAN+rVV10", "program": "our DFT code", "energy_above_hull_meV_per_atom": 74, "magnetic_order": "antiferromagnetic"}, "notes_on_the_results": {"notes": ["The remaining notes are on the crystal's structure and ground state.", "The ground state's moments on protactinium are the spins alone, without the orbital moments that spin–orbit coupling brings. The real moments on protactinium, and their order, may be quite different, or they may vanish.", "Against the structure on which the magnetic orders were first compared, the lowest one's relaxation strains the crystal by up to 2.6% and shifts atoms by up to 0.09 Å."]}, "run_times": {"this_property": ["Our DFT code, r²SCAN+rVV10 single point with Bader charges (24 atoms, 150 k-points, spin-polarised): 6.2 min on 16 vCPUs (Intel Xeon)."]}}